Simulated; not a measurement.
{"what": "Modifying a surface, as before an etch: added O, on Si₀.₅Ge₀.₅(100)-(2×1), with one Cl on each dimer atom", "coverage": "2 O atoms in the cell, which is 1.6 per nm², or 1/4 for each (1×1) cell of the unreconstructed face", "series": "The coverage changes, through 1, 2, 4, 8, 16 and 24 in the cell.", "method": "Plane-wave PAW DFT in our DFT code, with a smooth cutoff centred on 570 eV, a Γ-centred 3×3 mesh, a dipole correction, and Gaussian smearing of 0.02 eV, extrapolated to zero. Slabs and gases were relaxed in r²SCAN+rVV10. RPBE, rev-vdW-DF2 and HSE06 are single points on the r²SCAN+rVV10 structures and lattice, and of those only rev-vdW-DF2 has dispersion. The cell keeps the untreated lattice, so a modified layer can be strained. Energies have no zero-point, thermal or spin–orbit terms, and none is a barrier. Each slab's energy had a search for lower electronic states, spin-polarised ones included (a lighter one in HSE06). Each gas is the lowest of a few shapes, in each functional's own lowest spin, which needn't be the measured ground state.", "starting_surface": "Cl₈Ge₂₈H₁₆Si₂₈, over 122.5 Å². The slab was cut from the bulk crystal, with 7 atomic layers and an H-capped back. The lowest 2 layers and their H are held. The alloy is one random arrangement, with each layer half Ge and every dimer Si–Ge, whereas Ge gathers at a real face.", "search": "Basin hopping with short anneals, on the learned potentials PET-MAD-XS and PET-MAD-S (1.6), which have no spin, tried 3,688 structures, with the added atoms on the surface, in its bonds and beneath it. The surface's own atoms could move, but none was added or lost. A structure didn't count if a molecule had come off, if two like added atoms had bonded, if one lay among the held atoms, or if it stood over 6 Å above the starting top. In a rebuilt layer Si and Ge could change places, so its mean, and its step from a plain overlayer, can include that gain. DFT calculated 16 of them and relaxed 16, with PET-MAD-S choosing the optimiser's steps. The lowest in this cell needn't be the real surface's form, nor one that it can reach.", "known_errors": "This kind's check against measurements passed for structures, and missed for energies and levels. In r²SCAN+rVV10, 25 bond lengths of adatoms on metals, Si and Ge were off by a mean 1.3% (0.03 Å), and the commonest site was right in all 30 layers, though for I on Ni(100) the lowest structure was a rebuilt one, and not the measured overlayer. It overbound H, O, Cl and I on metals by a mean 12% of the bond to the free atom (0.41 eV in 14 cases, against a mark of 8%), and by 28% in the four with a halogen. On those 14, rev-vdW-DF2 erred by 12% and RPBE by 5%. They take the lowest calculated coverage, which can be below the measured one. In r²SCAN+rVV10, eight changes of a work function, ionisation energy or electron affinity were off by a mean 38% (0.51 eV, against a mark of 25%), and 11 of 12 measured signs were right. The largest error was 87% (2.6 eV), for O on diamond, where the search found a rebuilt layer that the real surface needn't have. No binding energy was checked on a semiconductor. Against nine measured enthalpies of reactions among main-group gases, the bare electronic energies were off by a mean 2% (0.16 eV) in r²SCAN+rVV10, 8% in RPBE, 5% in rev-vdW-DF2 and 2% in HSE06. Against four of tungsten's fluorides, which also lack spin–orbit coupling, r²SCAN+rVV10 overbound by a mean 7% (0.9 eV). Removal energies haven't been checked against measurements, and aren't etch rates. They can jump by several eV between coverages, with how well the hole heals. Of about 1,600 whose remaining atoms another calculation also reached, a fifth were over 10% lower with the rest in its lowest known form. RPBE's removal energies can be far below the others'. In one test each on Si, TiN and HfO₂, relaxing the slabs in RPBE at its own volume raised them by 1, 5 and 19% (up to 0.65 eV), which closed under a fifth of that difference. A second search, twice as hard and from another seed, ended over 0.05 eV a cell above or below the first in 3 of 78 plain overlayers, and in 33 of 76 rebuilt layers. Those 33 differed by a median 3% of the mean reaction energy (0.04 eV), and four by over 10%. On the same structures and one k-point, VASP differed from our DFT code by a mean 0.7% in both 173 reaction energies (0.01 eV) and 100 removal energies (0.03 eV). Lower structures can still have been missed. A rebuilt layer's shift of levels depends on the structure that its search ended in, which all the methods share. In 76 such layers a second search moved it by a mean 22% (0.24 eV) in r²SCAN+rVV10, and by up to 2 eV, with a change of sign. It moved 78 plain overlayers' shifts by a mean 4%, and seven of those by 0.05 to 0.5 eV.", "lowest_structure_in_r²SCAN+rVV10": "Back bonds broken in the cell: 2. Added atoms that lie beneath a neighbour: 1.", "reaction_energies_eV (negative is downhill)": [{"reaction": "1/2 O₂(g) → O(surface)", "mean_from_the_starting_surface": {"r²SCAN+rVV10": -3.74, "RPBE": -2.99, "rev-vdW-DF2": -3.51, "HSE06": -3.49}, "methods_on_its_sign": "they agree", "mean_from_1_to_2_in_the_cell": {"r²SCAN+rVV10": -3.77, "RPBE": -2.99, "rev-vdW-DF2": -3.52, "HSE06": -3.51}}, {"reaction": "O(g) → O(surface)", "mean_from_the_starting_surface": {"r²SCAN+rVV10": -6.57, "RPBE": -5.89, "rev-vdW-DF2": -6.59, "HSE06": -6.21}, "methods_on_its_sign": "they agree"}, {"reaction": "H₂O(g) → O(surface) + H₂(g)", "mean_from_the_starting_surface": {"r²SCAN+rVV10": -1.26, "RPBE": -0.63, "rev-vdW-DF2": -1.09, "HSE06": -0.88}, "methods_on_its_sign": "they agree"}], "taking_off_an_atom": {"about": "The energy to take one atom of the surface into the gas, alone or with ligands from within 5 Å. PET-MAD-S ranked up to 12 unlike atoms that have enough within that reach, mostly with only their own and the nearest others, and DFT relaxed what the easiest of those left behind. That had no further search, so each value is an upper bound on its reaction's energy in this cell. A lone atom was taken from a modified site. Bonds and moves are net changes, since a like atom can drop into the hole. Only these products were tried.", "from_this_surface": [{"leaves_as": "SiCl(g)", "its_unpaired_electrons_in_r²SCAN+rVV10": 1, "energy_eV": {"r²SCAN+rVV10": 5.33, "RPBE": 4.21, "rev-vdW-DF2": 4.81, "HSE06": 5.03}, "methods_on_the_sign": "they agree", "bonds_cut": {"Si–Si": 2, "Ge–Si": 1, "Si–O": 1, "Ge–Cl": 1}, "net_bonds_gained_by_the_rest": {"Si–O": 1, "Ge–Si": 1}, "its_ligands": "It had none of its 1 ligand, and took 1 from other atoms.", "atoms_tried": 5, "largest_move_of_the_rest_Å": 1.44}, {"leaves_as": "GeCl(g)", "its_unpaired_electrons_in_r²SCAN+rVV10": 1, "energy_eV": {"r²SCAN+rVV10": 4.42, "RPBE": 3.05, "rev-vdW-DF2": 3.93, "HSE06": 3.95}, "methods_on_the_sign": "they agree", "bonds_cut": {"Ge–Ge": 2, "Ge–O": 1}, "net_bonds_gained_by_the_rest": {"Ge–O": 1}, "its_ligands": "It had 1 of its 1 ligand already.", "atoms_tried": 5, "largest_move_of_the_rest_Å": 1.58}, {"leaves_as": "SiO(g)", "its_unpaired_electrons_in_r²SCAN+rVV10": 0, "energy_eV": {"r²SCAN+rVV10": 4.83, "RPBE": 3.47, "rev-vdW-DF2": 3.85, "HSE06": 4.61}, "methods_on_the_sign": "they agree", "bonds_cut": {"Si–Si": 1, "Ge–Si": 2, "Si–Cl": 1, "Si–O": 1, "Ge–O": 1}, "net_bonds_gained_by_the_rest": {"Si–Cl": 1, "Ge–Cl": 1, "Ge–Si": 1}, "its_ligands": "It had none of its 1 ligand, and took 1 from other atoms.", "atoms_tried": 4, "largest_move_of_the_rest_Å": 2.07}, {"leaves_as": "GeO(g)", "its_unpaired_electrons_in_r²SCAN+rVV10": 0, "energy_eV": {"r²SCAN+rVV10": 4.46, "RPBE": 2.84, "rev-vdW-DF2": 3.52, "HSE06": 4.23}, "methods_on_the_sign": "they agree", "bonds_cut": {"Ge–Ge": 2, "Ge–Cl": 1, "Si–O": 1}, "net_bonds_gained_by_the_rest": {"Si–Cl": 1}, "its_ligands": "It had 1 of its 1 ligand already.", "atoms_tried": 5, "largest_move_of_the_rest_Å": 3.04}], "from_the_starting_surface": [{"leaves_as": "SiCl(g)", "its_unpaired_electrons_in_r²SCAN+rVV10": 1, "energy_eV": {"r²SCAN+rVV10": 5.52, "RPBE": 4.19, "rev-vdW-DF2": 4.82, "HSE06": 5.25}, "methods_on_the_sign": "they agree", "bonds_cut": {"Ge–Si": 3}, "its_ligands": "It had 1 of its 1 ligand already.", "atoms_tried": 5, "largest_move_of_the_rest_Å": 1.07, "with_the_rest_in_its_lowest_known_form": {"about": "Another calculation reached a lower structure of the remaining atoms, from another starting surface on the same held atoms. Getting there from this one may take several hops, which weren't calculated.", "energy_eV": {"r²SCAN+rVV10": 4.73, "RPBE": 3.87, "rev-vdW-DF2": 4.17, "HSE06": 4.58}}}, {"leaves_as": "GeCl(g)", "its_unpaired_electrons_in_r²SCAN+rVV10": 1, "energy_eV": {"r²SCAN+rVV10": 5.09, "RPBE": 3.73, "rev-vdW-DF2": 4.45, "HSE06": 4.82}, "methods_on_the_sign": "they agree", "bonds_cut": {"Ge–Ge": 2, "Ge–Si": 1}, "its_ligands": "It had 1 of its 1 ligand already.", "atoms_tried": 6, "largest_move_of_the_rest_Å": 0.96, "with_the_rest_in_its_lowest_known_form": {"about": "Another calculation reached a lower structure of the remaining atoms, from another starting surface on the same held atoms. Getting there from this one may take several hops, which weren't calculated.", "energy_eV": {"r²SCAN+rVV10": 4.63, "RPBE": 3.32, "rev-vdW-DF2": 3.97, "HSE06": 4.39}}}]}, "the_modified_layer": {"about": "All in r²SCAN+rVV10, as means over each group. For the surface's own atoms, two numbers are the values before and after the modification. Bonds are judged by distance. A back bond joins two of the starting surface's atoms, other than H and terminal groups, and counts as broken once it's 25% longer or another atom has gone into it. ICOHP (more negative for a stronger covalent bond, and not a bond energy) and the bond order ICOBI come from our DFT code's own, still provisional projection, and compare only between bonds of the same elements. Bader's charges are left out where their basins are in doubt. Löwdin's depend on the projection, and show only trends.", "added_atoms": [{"atoms": "1 O, bonded to 1 Ge and 1 Si", "height_over_those_Å": 0.45, "Bader_charge_e": -1.5, "Löwdin_charge_e": -0.77, "O–Si": {"length_Å": 1.607, "ICOHP_eV": -9.07, "ICOBI": 0.83}, "O–Ge": {"length_Å": 1.788, "ICOHP_eV": -6.84, "ICOBI": 0.72}}, {"atoms": "1 O, bonded to 2 Si, with at least one of those over 0.6 Å above it", "height_over_those_Å": 0.25, "Bader_charge_e": -1.69, "Löwdin_charge_e": -0.79, "O–Si": {"length_Å": 1.633, "ICOHP_eV": -8.23, "ICOBI": 0.75}}], "lowest_and_highest_added_atom_over_the_starting_top_Å": [-2.21, -1.33], "mean_distance_to_the_nearest_like_added_atom_Å": {"O": 2.65}, "the_surface's_atoms": [{"atoms": "1 Ge, bonded to 1 O of the added atoms", "rise_Å": 0.05, "Bader_charge_e": [0.44, 1.1], "change_of_Löwdin_charge_e": 0.47, "back_bonds_an_atom": {"before": 3.0, "kept": 2.0, "broken": 1.0}, "kept_back_bonds": {"to": "Ge", "length_Å": [2.447, 2.433], "ICOHP_eV": [-5.17, -5.34], "ICOBI": [0.866, 0.843]}}, {"atoms": "1 Si, bonded to 1 O of the added atoms", "rise_Å": -0.03, "Bader_charge_e": [0.11, 1.03], "change_of_Löwdin_charge_e": 0.61, "back_bonds_an_atom": {"before": 4.0, "kept": 3.0, "broken": 1.0}, "kept_back_bonds": {"to": "Ge, Si", "length_Å": [2.386, 2.374], "ICOHP_eV": [-5.35, -5.5], "ICOBI": [0.899, 0.871]}}, {"atoms": "1 Si, bonded to 2 O of the added atoms", "rise_Å": 0.48, "Bader_charge_e": [0.94, 2.66], "change_of_Löwdin_charge_e": 0.92, "back_bonds_an_atom": {"before": 3.0, "kept": 1.0, "broken": 2.0}, "kept_back_bonds": {"to": "Ge", "length_Å": [2.391, 2.37], "ICOHP_eV": [-5.45, -5.62], "ICOBI": [0.88, 0.795]}}], "broken_back_bonds_in_the_cell": 2}, "levels_eV": {"about": "The edges are the highest filled and lowest empty levels on the mesh, from the vacuum over the top face. The whole slab's are often states of its untreated back, so the upper half's take only levels with a third or more of their weight above about the starting slab's middle, and can jump by 1 eV or more as a level crosses that share. They are a thin slab's, which may be surface states, and aren't the bulk's ionisation energy or electron affinity.", "edges": {"r²SCAN+rVV10": {"before": {"whole_slab": [-6.29, -5.0], "upper_half": [-6.29, -5.0]}, "after": {"whole_slab": [-6.36, -4.89], "upper_half": [-6.36, -4.89]}}, "HSE06": {"before": {"whole_slab": [-6.58, -4.89], "upper_half": [-6.58, -4.89]}, "after": {"whole_slab": [-6.65, -4.78], "upper_half": [-6.65, -4.78]}}}, "rise_of_the_vacuum_level_over_the_held_atoms'_potential": {"r²SCAN+rVV10": 0.03, "RPBE": 0.03, "rev-vdW-DF2": 0.03, "HSE06": 0.04}}, "other_structures": {"others_that_r²SCAN+rVV10_relaxed_to_within_0.01_to_0.2_eV_a_cell": 4, "some_with_other_sites_or_bonds (which needn't be the next lowest)": [{"r²SCAN+rVV10_energy_above_this_one_eV_a_cell": 0.01, "added_atoms": "1 O bonded to 2 Si; 1 O bonded to 2 Si, with at least one of those over 0.6 Å above it. Broken bonds of the surface's own: 2."}]}, "structure": {"about": "Relaxed in r²SCAN+rVV10, in Cartesian Å, and without its 48 deepest atoms.", "cell": [[11.067, 0.0, 0.0], [0.0, 11.067, 0.0], [0.0, 0.0, 31.0]], "added": ["O 6.93 4.16 11.84", "O 5.96 6.47 10.96"], "others": ["Cl 4.67 5.35 13.37", "Cl 2.59 2.50 13.14", "Cl 8.21 8.28 13.09", "Cl 11.02 5.53 13.08", "Cl 0.19 10.82 13.07", "Cl 2.83 8.39 13.07", "Cl 5.52 10.97 13.04", "Cl 8.96 2.15 12.95", "Si 5.59 5.03 11.60", "Ge 8.08 2.97 11.18", "Si 10.56 6.05 11.16", "Si 4.99 0.40 11.13", "Ge 3.21 2.09 11.11", "Si 0.54 10.55 11.08", "Ge 8.87 7.83 11.08", "Ge 2.30 8.83 11.03", "Ge 4.16 4.02 10.01", "Ge 6.82 1.34 9.90", "Ge 1.31 6.93 9.89", "Si 9.82 9.65 9.89", "Ge 9.68 4.24 9.85", "Si 7.00 7.05 9.82", "Si 1.40 1.26 9.82", "Si 4.12 9.76 9.79", "Ge 2.75 5.45 8.61", "Ge 8.36 11.04 8.59", "Si 0.05 2.77 8.56", "Si 5.57 8.39 8.53", "Si 8.21 5.53 8.44", "Ge 5.54 2.79 8.42", "Si 2.76 11.05 8.36", "Ge 11.06 8.31 8.36"]}, "run_times": ["r²SCAN+rVV10 relaxation of the starting surface in our DFT code, with other functionals' single points (80 atoms): 622 s on 16 vCPUs (AMD EPYC).", "r²SCAN+rVV10 relaxations of a gas in our DFT code, with other functionals' single points, 8 runs (1 to 3 atoms): 29 to 800 s each on 8 vCPUs (AMD EPYC).", "relaxations with the treatment undone, on the learned potential PET-MAD-S (1.6): 63 s on 16 vCPUs (AMD EPYC 9755).", "r²SCAN+rVV10 relaxations of the surfaces that products leave behind, in our DFT code, with other functionals' single points (78 atoms): 17,823 s on 16 vCPUs (AMD EPYC 9755).", "HSE06 single points in our DFT code, from r²SCAN+rVV10's states (78 atoms): 5,052 s on 32 vCPUs (AMD EPYC 9755).", "a look for atoms to remove, on the learned potential PET-MAD-S (1.6): 67 s on 16 vCPUs (Intel Xeon).", "basin hopping on the learned potentials PET-MAD-XS and PET-MAD-S (1.6), 2 runs (82 atoms): 630 to 807 s each on 16 vCPUs (AMD EPYC, Intel Xeon).", "r²SCAN+rVV10 relaxations of a coverage's candidates in our DFT code, with other functionals' single points (82 atoms): 5,953 s on 16 vCPUs (Intel Xeon).", "r²SCAN+rVV10 relaxations of the surfaces that products leave behind, in our DFT code, with other functionals' single points, 2 runs (80 atoms): 3,640 to 14,585 s each on 32 vCPUs (AMD EPYC 9755, Intel Xeon).", "HSE06 single points in our DFT code, from r²SCAN+rVV10's states, 2 runs (80 to 82 atoms): 51 to 156 s each on one H100."]}